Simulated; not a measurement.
{"formula": "NaLiTlCl3", "space_group": "P2_1/m", "property": "effective masses", "method": {"name": "r²SCAN+rVV10 without spin–orbit coupling or phonons, as the bare bands' conductivity masses, averaged over each edge's carriers at 300 K", "program": "The DFT code and BoltzTraP2 26.3.1", "known_error": "Without spin–orbit coupling, masses in compounds of Tl, Pb, Bi, Po or At can be far off, and in our tests on two lead chalcogenides were about four times the measured ones or more."}, "notes": ["A carrier's mass is the harmonic mean over directions.", "The distance to the next band is the least at one k-point, among the states within 0.1 eV of the edge.", "Spin–orbit coupling on its heavy atoms can change the masses markedly.", "Coordinates of k are in the reciprocal axes of the conventional cell.", "The remaining notes are on the crystal's structure and ground state.", "Without spin–orbit coupling, the gap in r²SCAN+rVV10 of a halide of Tl or Pb is typically about 10% too narrow.", "With spin–orbit coupling a gap in r²SCAN+rVV10 is usually too narrow, so it needn't be nearer the real one than the gap without."], "caution": "Some of these results are doubtful; see the notes after them.", "values": {"electron_mass_mₑ": 0.91, "electron_masses_by_direction_mₑ": {"along b": 0.64, "at 6° from a": 0.8, "at 6° from the normal to the ab plane": 2.2}, "electron_density_of_states_mass_mₑ": 1.7, "effective_density_of_conduction_states_at_300_K_per_cm3": 5.7e+19, "conduction_bottom_at": "zone-boundary point k = (0, 0.5, 0.5)", "distance_to_the_next_conduction_band_eV": 0.0, "hole_mass_mₑ": 1.9, "hole_masses_by_direction_mₑ": {"at 8° from a": 0.81, "along b": 3.6, "at 8° from the normal to the ab plane": 9.2}, "hole_density_of_states_mass_mₑ": 2.6, "effective_density_of_valence_states_at_300_K_per_cm3": 1e+20, "valence_top_at": "zone-boundary point k = (0.5, 0, −0.5)", "distance_to_the_next_valence_band_eV": 0.0}, "structure": {"cell": {"a": 8.405, "b": 4.113, "c": 9.074, "beta": 105.65}, "sites": [["Na", "2e", 0.163, 0.25, 0.1369], ["Li", "2e", 0.5948, 0.25, 0.6116], ["Tl", "2e", 0.7087, 0.25, 0.2285], ["Cl", "2e", 0.0425, 0.25, 0.8273], ["Cl", "2e", 0.3143, 0.25, 0.4614], ["Cl", "2e", 0.6104, 0.25, 0.8693]], "relaxed_in": "r²SCAN+rVV10", "starting_structure": "a calculated one from the Alexandria database"}, "ground_state": {"method": "r²SCAN+rVV10", "program": "dft", "energy_above_hull_meV_per_atom": 46, "magnetic_order": "none"}, "notes_on_the_results": {"notes": ["Two bands meet at the conduction bottom, to within 5 meV.", "HSE06 puts the conduction bottom at zone-boundary point k = (0.5, 0, −0.5), so the electrons' masses may differ from these."]}, "run_times": {"this_property": ["r²SCAN+rVV10 single point with band energies, 6 runs (12 atoms, 36 k-points): from 8 s (bands at 52 k-points) to 23 s (bands at 320 k-points) on 16 vCPUs (Intel Xeon), summing to 85 s.", "r²SCAN+rVV10 single point with band energies (12 atoms, 36 k-points, bands at 1 k-point): 11 s on 4 vCPUs (Intel Xeon).", "BoltzTraP2, band interpolation and Boltzmann transport (12 atoms, 4 bands, 724 irreducible k-points): 20 s on 4 vCPUs (AMD EPYC).", "Together these used 25 vCPU-minutes."]}}